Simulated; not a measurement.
{"step": "H2* → 2 H*", "covered_by": "(Cp)*, 4 in the cell, or 2.5 a nm²", "abbreviations": {"Cp": "cyclopentadienyl, C5H5"}, "face": "Ir(111)", "about": "Part of a network of reactions for the thermal atomic layer deposition of Ir on itself. The slab was cut from the crystal at rev-vdW-DF2's lattice (a = 3.859 Å), and is 11.1 Å thick, with its lowest 67% of atoms held. In rev-vdW-DF2's tests of this slab with Cl, CO and an adatom, a finer k-mesh than the energies' moved an energy of adsorption by up to 0.02 eV (1.0%), a wider cell (where the site was the same) by 0.05 eV (2.3%), and more held layers by 0.06 eV (2.9%), where the percentages are of those energies' mean size.", "method": "Plane-wave PAW DFT in our DFT code. rev-vdW-DF2 made the structures and vibrations, from starts that learned potentials proposed, and r²SCAN+rVV10, optB88-vdW and RPBE are single points on those structures. optB88-vdW is close kin to rev-vdW-DF2, so their agreement shows little. RPBE has no dispersion, so it binds large fragments too weakly, to the slab and to each other. A star marks what is adsorbed. Energies are electronic, with no zero-point energy unless they say so. PET-MAD ran with D3 dispersion. The slab is Ir150, with its lowest 100 atoms held, in a cell of 1.61 nm² by 27.5 Å, with a dipole correction. Its k-mesh is 2×2 shifted for structures and 3×3 shifted for energies, which are extrapolated from a Gaussian smearing of 0.2 eV. Each energy had a search for lower electronic states. rev-vdW-DF2's also tested for a magnet, and the other methods have spin only where it found one. In a bond or a structure the slab's atoms are marked (s) and the layer's (l), and z is from the slab's highest atom under the layer alone. Atoms count as bonded within 1.22 times the sum of their covalent radii plus 0.1 Å, and hollows of different stacking aren't told apart. Wavenumbers are with the slab held still, so by the reduced mass the stretch of a bond to one of its atoms is too low, by up to about half where that atom is much the lighter. The layer is held still too, so the stretch of a heavy atom's bond to one of its light atoms can be several times too low. The layer's copies are spectators, and whatever the equation names is added to them. Every structure has that same count, which stay whole on the slab but are arranged anew, and its energy is taken against the layer alone, as its own search arranged it, which needn't be the lowest way. What is added can squeeze the spectators into the rest of a small cell, which can cost more than on a wide face at this coverage. Only a metal atom that is added, bare or in a complex, may bond to spectators, and not if one of its ligands is their like. Any other bond to one counts as another species, and so as another step. Whether such a layer would form, or last at a process's temperature, isn't tested here. Each reactant and product is at its lowest found, in a cell of its own with the whole layer. But H2* was sought by landing the free molecule, so a lower form may lie behind a barrier. A path may pass through such a form, and the values still count from the given one.", "the_layer_alone_in_rev-vdW-DF2": {"copies_by_their_bonds": {"C to 1 Ir (×5)": 4}}, "search": "The learned potential PET-MAD began 18 scans and 40 guesses with the bonds half made, tried tops in 96 further arrangements of the spectators, and refined the lowest. DFT tried 3 of its lowest paths, and a lower one may exist. Moves between sites, of the spectators too, are taken to be faster than the step.", "known_errors": ["Against 15 barriers of small molecules on Ru, Rh, Ir and NiAl, derived from measurements (three are those of functionals that match molecular beams, one of them RPBE), the mean absolute error was 0.41 eV (46% of the mean size) in rev-vdW-DF2, 0.50 (55%) in r²SCAN+rVV10, 0.35 (39%) in optB88-vdW and 0.16 (18%) in RPBE. On average rev-vdW-DF2 put the 7 from the gas 0.56 eV (77%) too low, the 5 splittings on the surface 0.29 eV (31%) too low and the 3 recombinations 0.28 eV (22%) too high. In rev-vdW-DF2, 29 differences between them of over 0.2 eV (0.87 on average) were 58% off, and 86% had the right sign. So rev-vdW-DF2 missed our pass mark (0.2 eV and 25%, with differences under 50% off and 85% right in sign). RPBE met it. Trends between faces are barely tested. No measured case had a halogen, a precursor or a large ligand, or was on Mo or a silicide.", "That check is of clean faces. Among spectators only two values were checked, water's binding among O on Ru and CO's barrier to burning among O on Rh (with 0.44 of a layer, against the measured 0.5), and the mean absolute error was 0.18 eV (20% of the mean size) in rev-vdW-DF2, 0.33 (37%) in r²SCAN+rVV10, 0.18 (21%) in optB88-vdW and 0.27 (30%) in RPBE. These are too few for a pass.", "A lower arrangement may exist. A fragment that is no step's reactant has seldom had such a start.", "Of 161 random states and tops on covered faces, a search twice as long from another seed found one lower by over 0.1 eV for 29 (18%), by 1.12 eV at most, and only a higher one for 25. It found one for 1 of the 2 that had none.", "In 14 random cases with no spin in the narrower cells, VASP's r²SCAN+rVV10 gave the saddles' heights over their two ends within 0.008 eV of this program's on average (1.0% of their mean size), and 0.04 eV at worst."], "outcome": "The top is a saddle that was converged on DFT's forces, with a negative curvature along its mode. DFT relaxations from its two sides gave the structures before and after it. Those could stop at 0.05 eV/Å, so either may be a shelf and no true minimum. The saddle's mode hardly changes the reacting H–H distance, so it's mainly another motion, such as a turn, a slide or an approach to the slab.", "top_above_the_reactants_eV": {"covered": {"rev-vdW-DF2": 0.21, "r²SCAN+rVV10": 0.13, "optB88-vdW": 0.25, "RPBE": 0.38, "range": "0.25 eV, 103% of their mean size (0.12 eV without RPBE)"}, "clean": {"rev-vdW-DF2": 0.06, "r²SCAN+rVV10": 0.0, "optB88-vdW": 0.07, "RPBE": 0.16}}, "top_above_the_free_molecule_eV": {"covered": {"rev-vdW-DF2": 0.1, "r²SCAN+rVV10": 0.02, "optB88-vdW": 0.11, "RPBE": 0.38, "range": "0.36 eV, 236% of their mean size (0.09 eV without RPBE)", "signs": "too near zero to tell"}, "clean": {"rev-vdW-DF2": 0.01, "r²SCAN+rVV10": -0.06, "optB88-vdW": 0.01, "RPBE": 0.18}}, "top_above_the_products_eV": {"covered": {"rev-vdW-DF2": 1.03, "r²SCAN+rVV10": 1.19, "optB88-vdW": 0.98, "RPBE": 0.97, "range": "0.22 eV, 21% of their mean size (0.21 eV without RPBE)"}, "clean": {"rev-vdW-DF2": 1.01, "r²SCAN+rVV10": 1.19, "optB88-vdW": 0.95, "RPBE": 0.93}}, "reaction_energy_eV": {"covered": {"rev-vdW-DF2": -0.82, "r²SCAN+rVV10": -1.06, "optB88-vdW": -0.73, "RPBE": -0.59, "range": "0.47 eV, 59% of their mean size (0.33 eV without RPBE)", "signs": "agree"}, "clean": {"rev-vdW-DF2": -0.96, "r²SCAN+rVV10": -1.18, "optB88-vdW": -0.88, "RPBE": -0.77}}, "rise_of_the_top_from_the_clean_face_eV": {"rev-vdW-DF2": 0.09, "r²SCAN+rVV10": 0.07, "optB88-vdW": 0.1, "RPBE": 0.2, "range": "0.13 eV, 113% of their mean size (0.03 eV without RPBE)", "signs": "agree"}, "rates": {"about": "By transition-state theory, at kT/h over the highest in free energy of the top and the two sides, with no tunnelling, diffusion or count of equivalent paths. Where two fragments meet, a constant is per site, and is to be multiplied by both coverages. The adsorbate's atoms vibrate harmonically on a rigid slab, with imaginary modes and those under 50 cm⁻¹ raised to that, which understates the entropy of what is loosely bound. They leave out the layer's own vibrations and the entropy of its arrangements.", "°C": [200, 300, 400], "forward": {"rev-vdW-DF2_zero_point_change_to_the_top_eV": 0.0, "rev-vdW-DF2_prefactor_over_the_top_at_300_°C_per_s": "7.1e+11", "log10_rate_constant_per_s": {"rev-vdW-DF2": [9.6, 10.0, 10.3], "r²SCAN+rVV10": [10.5, 10.7, 10.9], "optB88-vdW": [9.2, 9.6, 9.9], "RPBE": [7.9, 8.6, 9.0], "range": [2.6, 2.1, 1.9], "range_without_RPBE": [1.3, 1.1, 1.0]}}, "backward": {"rev-vdW-DF2_zero_point_change_to_the_top_eV": -0.06, "rev-vdW-DF2_prefactor_over_the_top_at_300_°C_per_s": "3.5e+13", "log10_rate_constant_per_s": {"rev-vdW-DF2": [3.1, 5.0, 6.4], "r²SCAN+rVV10": [1.3, 3.6, 5.1], "optB88-vdW": [3.6, 5.4, 6.7], "RPBE": [3.7, 5.5, 6.8], "range": [2.4, 1.9, 1.7], "range_without_RPBE": [2.3, 1.8, 1.6]}}, "from_the_gas": {"about": "Of an ideal gas that is trapped at every collision, and then either leaves or takes this step, on 15 sites a nm². It assumes a free way to where the path begins, which may be a ready hole in the layer, so the real chance may be orders of magnitude lower.", "collisions_per_site_and_s_at_10_Pa": [57000.0, 52000.0, 48000.0], "log10_chance_per_collision_if_the_way_in_is_free": {"rev-vdW-DF2": [-2.5, -2.2, -2.0], "r²SCAN+rVV10": [-1.7, -1.5, -1.4], "optB88-vdW": [-2.7, -2.3, -2.1], "RPBE": [-5.5, -4.7, -4.1], "range": [3.8, 3.2, 2.7], "range_without_RPBE": [1.0, 0.8, 0.7]}}}, "in_rev-vdW-DF2": {"apart": {"H2*": "it lies clear of the slab", "H*": "H to 1 Ir"}, "along_the_path": {"before": {"eV_against_the_top_on_the_structures_mesh": -0.19, "parting_H1–H2_Å": 0.76, "bonded": "it lies clear of the slab"}, "top": {"eV_against_the_top_on_the_structures_mesh": 0.0, "parting_H1–H2_Å": 0.78, "bonded": "no bond to the slab"}, "after": {"eV_against_the_top_on_the_structures_mesh": -0.71, "parting_H1–H2_Å": 2.09, "bonded": "H to 3 Ir; H to 1 Ir"}}, "at_the_top": {"bonds_to_the_slab_Å": "none, and the nearest contact is 2.24 Å", "own_bonds_Å": {"H1–H2": 0.78}, "bader_charge_e": -0.0, "bader_charges_e": {"H1": -0.0, "H2": -0.0}, "work_function_eV": {"the_layer_alone": 3.79, "with_it": 3.75}, "wavenumbers_cm-1": "397i 170 368 380 430 3845", "to_the_nearest_spectators_Å": ["H1–H(l) 2.29", "H2–H(l) 2.29", "H2–H(l) 3.20"], "structure_Å": "H1 0.00 0.00 2.10; H2 -0.76 -0.13 2.02; H(l) -0.23 2.26 2.37; H(l) -0.51 -2.38 2.37; H(l) -3.04 -2.34 2.41"}}, "notes": ["Some of the clean face's values are from a cell of another width.", "On the clean face, the saddle's mode hardly changes the reacting H–H distance, so it's mainly another motion, such as a turn, a slide or an approach to the slab."], "doubts": ["Some of these results are doubtful; see the notes after them."], "notes_on_the_results": {"doubts": ["The clean face's top has a second imaginary mode, of 129i cm⁻¹, so a lower structure may lie near."]}, "run_times": ["a search for a fragment's layers with the learned potential PET-MAD (230 atoms): 4,885 s on 16 vCPUs (AMD EPYC).", "anneals by molecular dynamics, and relaxations with a learned potential, and not DFT (190 atoms): 156 s on one shared H100.", "relaxations with a learned potential, and not DFT (190 atoms): 2 s on one shared H100.", "rev-vdW-DF2 relaxation of a slab in our DFT code, 5 runs (190 atoms): 208 to 316 s each on 16 vCPUs (AMD EPYC).", "a run of our DFT code that needed more memory, 3 runs (190 to 192 atoms): 359 to 883 s each on 16 vCPUs (AMD EPYC, Intel Xeon).", "rev-vdW-DF2 single point on a slab in our DFT code, with a search for lower electronic states, 3 runs (190 to 192 atoms): 699 to 2,297 s each on 32 vCPUs (AMD EPYC, Intel Xeon).", "a search for a fragment's poses with the learned potential PET-MAD (152 atoms): 260 s on 16 vCPUs (AMD EPYC).", "a search for a step's saddles with the learned potential PET-MAD, 2 runs (152 to 192 atoms): 2,385 to 3,485 s each on 16 vCPUs (AMD EPYC, Intel Xeon).", "a search for a fragment's poses among spectators with the learned potential PET-MAD (192 atoms): 440 s on 16 vCPUs (AMD EPYC).", "rev-vdW-DF2 search for a saddle and its ends in our DFT code, with the learned potential PET-MAD choosing the steps (192 atoms): 3,845 s on 16 vCPUs (AMD EPYC).", "r²SCAN+rVV10 single point on a slab in our DFT code, with a search for lower electronic states, 2 runs (190 to 192 atoms): 770 to 1,842 s each on 16 vCPUs (AMD EPYC, Intel Xeon).", "optB88-vdW single point on a slab in our DFT code, with a search for lower electronic states, 2 runs (190 to 192 atoms): 275 to 728 s each on 16 vCPUs (AMD EPYC, Intel Xeon).", "RPBE single point on a slab in our DFT code, with a search for lower electronic states, 2 runs (190 to 192 atoms): 271 to 299 s each on 16 vCPUs (Intel Xeon).", "rev-vdW-DF2 single point on a slab in our DFT code, with a search for lower electronic states (190 atoms): 333 s on 16 vCPUs (Intel Xeon).", "rev-vdW-DF2 force constants of an adsorbate by finite differences in our DFT code (192 atoms): 878 s on 16 vCPUs (Intel Xeon)."]}